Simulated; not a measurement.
{"series": "Zn(iPr-amd)(C2H5)* → Zn(C2H5)* + iPr-amd* (iPr-amd is N,N'-diisopropylacetamidinate, C8H17N2), on the clean faces of conductors", "what_changes": "the face", "about": "These values are gathered from the members' own records, and the series may have further members that aren't given here. A pair of members is compared in the methods that have both. The methods disagree on it if two put it in opposite orders, each by more than any stated margin, and it's otherwise too close to tell if one is within that margin. Signs are counted likewise. A percentage is null where the mean size is within the margin. Agreement between methods doesn't show that they're right.", "quantities": [{"quantity": "the reaction's energy, in eV", "methods_and_checks": ["Plane-wave PAW DFT. rev-vdW-DF2 made the structures and vibrations, from starts that learned potentials proposed, and r²SCAN+rVV10, optB88-vdW and RPBE are single points on those structures. optB88-vdW is close kin to rev-vdW-DF2, so their agreement shows little, and RPBE has no dispersion, so it binds large fragments too weakly. A star marks what is adsorbed. Each fragment is alone in its cell on a clean face, where a film that grows is crowded and rough. Energies are electronic, with no zero-point energy unless they say so. Against 9 binding energies of H, O and small molecules on Ru, Rh and Ir, derived from measurements, the mean absolute error was 0.33 eV (29% of the mean size) in rev-vdW-DF2, 0.49 (43%) in r²SCAN+rVV10, 0.33 (29%) in optB88-vdW and 0.29 (25%) in RPBE. In rev-vdW-DF2, all of them were too strong. RPBE's error is mostly that of NH₃ and two alkanes, which it binds too weakly or not at all. In rev-vdW-DF2, 7 differences between them of over 0.2 eV (0.61 on average) were 25% off, and 100% had the right sign. So rev-vdW-DF2 missed our pass mark (0.2 eV and 25%, with differences under 50% off and 85% right in sign). Trends between faces are barely tested. No measured case had a halogen, a precursor or a large ligand, or was on Mo or a compound. In all 26 whole reactions that were checked against tabulated enthalpies (of metal halides, carbonyls and RuO₄), all four methods put the way from the gaseous precursor to the film too far uphill, by a mean 1.6 to 1.9 eV a molecule (47% to 57% of the mean size). Their spread doesn't show this error, and how it's shared among the steps is unknown."], "members": [{"member": "Co(0001)", "rev-vdW-DF2": -0.38, "r²SCAN+rVV10": -0.32, "optB88-vdW": -0.32, "RPBE": -0.6}, {"member": "Cu(111)", "rev-vdW-DF2": -0.21, "r²SCAN+rVV10": -0.15, "optB88-vdW": -0.17, "RPBE": -0.61}], "agreement": {"margin": 0.05, "all methods but RPBE": {"on_each_member's_sign": {"agree": 2, "disagree": 0}, "on_each_pair's_order": {"agree": 1, "disagree": 0}}, "all methods": {"on_each_member's_sign": {"agree": 2, "disagree": 0}, "on_each_pair's_order": {"agree": 0, "disagree": 0, "too_close_to_tell": 1}}, "r²SCAN+rVV10 against rev-vdW-DF2": {"on_each_member's_sign": {"agree": 2, "disagree": 0}, "on_each_pair's_order": {"agree": 1, "disagree": 0}, "mean_difference": 0.06, "mean_absolute_difference_as_percent_of_the_mean_size": 20.3, "mean_absolute_difference_in_changes_between_members_as_percent_of_their_mean_size": 0.0}, "optB88-vdW against rev-vdW-DF2": {"on_each_member's_sign": {"agree": 2, "disagree": 0}, "on_each_pair's_order": {"agree": 1, "disagree": 0}, "mean_difference": 0.05, "mean_absolute_difference_as_percent_of_the_mean_size": 16.9, "mean_absolute_difference_in_changes_between_members_as_percent_of_their_mean_size": 11.8}, "RPBE against rev-vdW-DF2": {"on_each_member's_sign": {"agree": 2, "disagree": 0}, "on_each_pair's_order": {"agree": 0, "disagree": 0, "too_close_to_tell": 1}, "mean_difference": -0.31, "mean_absolute_difference_as_percent_of_the_mean_size": 105.1, "mean_absolute_difference_in_changes_between_members_as_percent_of_their_mean_size": 105.9}}}, {"quantity": "the barrier, as the rise from the reactants to the highest of them, the top and the products, in eV", "methods_and_checks": ["Plane-wave PAW DFT. rev-vdW-DF2 made the structures and vibrations, from starts that learned potentials proposed, and r²SCAN+rVV10, optB88-vdW and RPBE are single points on those structures. optB88-vdW is close kin to rev-vdW-DF2, so their agreement shows little, and RPBE has no dispersion, so it binds large fragments too weakly. A star marks what is adsorbed. Each fragment is alone in its cell on a clean face, where a film that grows is crowded and rough. Energies are electronic, with no zero-point energy unless they say so. Against 15 barriers of small molecules on Ru, Rh, Ir and NiAl, derived from measurements (three are those of functionals that match molecular beams, one of them RPBE), the mean absolute error was 0.41 eV (46% of the mean size) in rev-vdW-DF2, 0.50 (55%) in r²SCAN+rVV10, 0.35 (39%) in optB88-vdW and 0.16 (18%) in RPBE. On average rev-vdW-DF2 put the 7 from the gas 0.56 eV (77%) too low, the 5 splittings on the surface 0.29 eV (31%) too low and the 3 recombinations 0.28 eV (22%) too high. In rev-vdW-DF2, 29 differences between them of over 0.2 eV (0.87 on average) were 58% off, and 86% had the right sign. So rev-vdW-DF2 missed our pass mark (0.2 eV and 25%, with differences under 50% off and 85% right in sign). RPBE met it. Trends between faces are barely tested. No measured case had a halogen, a precursor or a large ligand, or was on Mo or a silicide. In all 26 whole reactions that were checked against tabulated enthalpies (of metal halides, carbonyls and RuO₄), all four methods put the way from the gaseous precursor to the film too far uphill, by a mean 1.6 to 1.9 eV a molecule (47% to 57% of the mean size). Their spread doesn't show this error, and how it's shared among the steps is unknown."], "members": [{"member": "Co(0001)", "rev-vdW-DF2": 0.09, "r²SCAN+rVV10": 0.15, "optB88-vdW": 0.16, "RPBE": 0.43}, {"member": "Cu(111)", "rev-vdW-DF2": 0.0, "r²SCAN+rVV10": 0.01, "optB88-vdW": 0.0, "RPBE": 0.0}], "agreement": {"margin": 0.05, "all methods but RPBE": {"on_each_member's_sign": {"agree": 1, "disagree": 0, "too_close_to_tell": 1}, "on_each_pair's_order": {"agree": 1, "disagree": 0}}, "all methods": {"on_each_member's_sign": {"agree": 1, "disagree": 0, "too_close_to_tell": 1}, "on_each_pair's_order": {"agree": 1, "disagree": 0}}, "r²SCAN+rVV10 against rev-vdW-DF2": {"on_each_member's_sign": {"agree": 1, "disagree": 0, "too_close_to_tell": 1}, "on_each_pair's_order": {"agree": 1, "disagree": 0}, "mean_difference": 0.035, "mean_absolute_difference_as_percent_of_the_mean_size": null, "mean_absolute_difference_in_changes_between_members_as_percent_of_their_mean_size": 55.6}, "optB88-vdW against rev-vdW-DF2": {"on_each_member's_sign": {"agree": 1, "disagree": 0, "too_close_to_tell": 1}, "on_each_pair's_order": {"agree": 1, "disagree": 0}, "mean_difference": 0.035, "mean_absolute_difference_as_percent_of_the_mean_size": null, "mean_absolute_difference_in_changes_between_members_as_percent_of_their_mean_size": 77.8}, "RPBE against rev-vdW-DF2": {"on_each_member's_sign": {"agree": 1, "disagree": 0, "too_close_to_tell": 1}, "on_each_pair's_order": {"agree": 1, "disagree": 0}, "mean_difference": 0.17, "mean_absolute_difference_as_percent_of_the_mean_size": null, "mean_absolute_difference_in_changes_between_members_as_percent_of_their_mean_size": 377.8}}}]}